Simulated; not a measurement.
{"defect": "a regular O atom, as a place where a carrier may trap itself", "place": "2.0 Å into the amorphous Al₂O₃ from interface 2, amorphous InGaZnO₄ over amorphous Al₂O₃", "stack": "amorphous Al₂O₃ on amorphous InGaZnO₄", "series": ["regular sites of one stack as traps, in a stack of amorphous Al₂O₃ on amorphous InGaZnO₄"], "model": "The clean cell has 270 atoms and is 11.0 × 11.0 Å in the plane. It repeats 14 Å of amorphous InGaZnO₄ and 11 Å of amorphous Al₂O₃, with no vacuum. The periodic stack has 14 Å of amorphous InGaZnO₄ and 11 Å of amorphous Al₂O₃, with two abrupt interfaces and no hydrogen. Both glasses were melted and quenched together, with walls to keep their cations from mixing, on the learned potential NEP89, and then annealed on the learned potential PET-MAD, while a restraint kept the layers from polarising along the normal. This one was chosen from 8 that r²SCAN relaxed, by their energies, gaps, built-in fields and odd coordinations. r²SCAN aged it by keeping whichever of 630 local disturbances lowered it, and relaxed its atoms and its period at a fixed area. The disorder of so small a cell leaves a built-in field of about 0.4 V/nm in the amorphous InGaZnO₄, in r²SCAN. It is one model of many possible local structures.", "method": "Plane-wave PAW DFT in our DFT code, with waves that fade out about a cutoff of 510 eV and end at 561, the one k-point (¼, ¼, ¼) and 0.01 eV of Gaussian smearing. The meta-GGA r²SCAN and the screened hybrid HSE06 each relaxed all the atoms, at a fixed lattice. The learned potential PET-MAD, which knows no charge, relaxed 40 starts near this site and proposed 8 forms. Rough neutral single points, and then the relaxed states' orbitals, suggested which charges could be stable with the Fermi level between about 0.0 and 4.2 eV on HSE06's scale below. No charge past ±4 was tried, nor past ±2 in a cell that differs from the clean one only by an O atom or an added H. r²SCAN relaxed the likeliest forms, and some that were built by rule, with the charge +2, +1 or 0. In each charge that it held, it also relaxed any new form among the lowest two that another learned potential found from those forms and 32 or more distortions. That search had two rounds, whose starts and forms are counted together, repeats included. The second had more and other distortions, and handed up to twice as many forms to r²SCAN. HSE06 relaxed the lowest of them and further starts, with the charge +2, +1 or 0. Each charge's lowest state was then solved again, in every functional, with a free spin and a search for lower electronic states. A charge counts only if it stays at the defect. Its periodic images are removed by this study's own solution of Komsa and Pasquarello's model, with a Gaussian charge and a fitted dipole between layers of calculated permittivity, lined up at the far atoms. As a check, HSE06 relaxed each state again in a cell of twice the area, without that search. A layer's band edges are calculated apart, in the same functional on a k-mesh, and lined up by the potential at its inner atoms. They are the bulk material's, and lack a thin layer's confinement, though a monolayer's are those of the lone sheet. A crystal's have r²SCAN's shift from spin–orbit coupling, which nothing else has, and a glass's lie in the tails of its bands. No energy has vibrations or temperature.", "known_errors": "Against 10 measured levels of dangling bonds at Si and SiC under SiO₂, HSE06 was 0.58 eV off on average (28% of the gap). That failed our check, as it did no better between like cases than predicting no change. On Si its +1/0 levels were on average 0.31 eV too low (28%), and its 0/−1 levels 0.13 eV too high (12%). On SiC those of a C adatom over a second-layer C, which may not be the measured centre, were 2.01 eV too high (62%). Against 46 measured levels of main-group defects in bulk crystals, placed in the middle of such stacks' channels, HSE06 gave a value for 43, and was 0.13 eV off on average (7% of the gap). That missed our marks, but beat predicting no change between like cases. Against 24 measured levels of transition metals placed likewise, HSE06 was 0.18 eV off on average (13% of the gap). That passed our check. Against 9 measured levels in insulators, which are less surely assigned, HSE06 gave a value for 7, and was 0.54 eV off on average (8% of the insulator's calculated gap), mostly too low. That missed our marks, but beat predicting no change between like cases. Against 36 measured valence offsets at insulators, HSE06 was 0.73 eV off on average (36% of their size), mostly too low. That missed our marks, but beat predicting no change between like cases. HSE06's isotropic hyperfine couplings were a median of 22% from 9 measured ones. That missed our marks, but beat predicting no change between like cases. This stack's HSE06 barrier for holes from amorphous InGaZnO₄ into amorphous Al₂O₃, as a mean over its interfaces, is 1.21 eV (127%) under one laboratory's measurement, and has the opposite sign, so which side's band edge is the higher is probably wrong here. A 4×4 k-mesh moved r²SCAN's formation energies of seven defects by up to 0.03 eV (about 1%) in a stack on Si that is 12 Å wide, and a Si vacancy's by 0.18 eV (about 5%) in one of 11 Å. The search for forms had one round unless the method says two, and it can miss a lower one, above all in a glass. After one round, a harder search put some charge over 0.1 eV lower in r²SCAN in 18 of 70 random defects, by 0.55 eV on average (19% of those formation energies) and up to 1.3. After two, a third round did so in 8 of 50 others, by 0.47 eV on average (23% of those formation energies) and up to 1.0. A state with fewer than two unpaired electrons had our DFT code's light search for lower electronic states, and its standard one lowered none of 180 such states. In 139 defects, VASP's r²SCAN levels on the same structures differed by 0.02 eV on average (0.8% of the first layer's HSE06 gap).", "notes": ["In a cell of twice the area, charge +2 relaxed to other bonds, which is part of its change there.", "The clean stack has this site as it stands, so the formation energies are only those of charging or reshaping it.", "The defect may have further levels in its own layer's wider gap, since a charge whose orbital lies in the bands of amorphous InGaZnO₄ can't be kept on it here.", "A level within about 1 eV of an edge of amorphous Al₂O₃ may be that of a carrier which the glass traps by itself, beside the defect.", "In HSE06 the valence band of amorphous Al₂O₃ reaches into the gap of amorphous InGaZnO₄, to 0.20 eV, so a level or a Fermi level under that lies in that band."], "conventions": "Edges, levels and orbitals count from each functional's own valence edge of amorphous InGaZnO₄, where that layer comes nearest to the defect. A formation energy has the Fermi level there. Atoms keep their numbers in the clean stack. The near atoms' places count from the defect's centre, with z across the layers. Each is at its periodic image nearest that, so a bond may cross the cell's edge. An IAO charge is an atom's charge in our DFT code's intrinsic atomic orbitals. A distortion includes any shift of whole layers against each other, which so small a cell can exaggerate.", "the_site_in_the_clean_stack_in_HSE06": {"atoms": [{"atom": "O73", "bonds_angstrom": ["Al 1.697", "Al 1.712"], "bond_angles_degrees": [145.3], "iao_charge": -0.95}]}, "band_edges_eV": {"HSE06": {"amorphous InGaZnO₄": {"valence": 0.0, "conduction": 2.62}, "amorphous Al₂O₃": {"valence": 0.2, "conduction": 5.64}}, "HISS": {"amorphous InGaZnO₄": {"valence": 0.0, "conduction": 3.55}, "amorphous Al₂O₃": {"valence": 0.14, "conduction": 6.64}}, "TASK": {"amorphous InGaZnO₄": {"valence": 0.0, "conduction": 2.47}, "amorphous Al₂O₃": {"valence": 0.1, "conduction": 6.22}}, "r²SCAN": {"amorphous InGaZnO₄": {"valence": 0.0, "conduction": 1.51}, "amorphous Al₂O₃": {"valence": 0.17, "conduction": 4.55}}}, "lowest held charges as the Fermi level rises through the gap of amorphous InGaZnO₄": {"HSE06": ["+2", "+1", "0"], "HISS": ["+2", "0"], "TASK": ["0"], "r²SCAN": ["0"]}, "charge_transition_levels": [{"charges": "+2/+1", "eV": {"HSE06": 0.47, "HISS": 1.0, "TASK": -0.91}, "against amorphous InGaZnO₄": {"in the gap": ["HSE06", "HISS"], "under the valence edge": ["TASK"]}, "in_HSE06": {"both_charges_can_be_the_lowest": true, "mass_weighted_distortion_angstrom_root_u": 13.9, "note": "The two charges differ in their bonds, so the distortion and any relaxation energy include that rebonding, which may have a barrier.", "note_on_the_distortion": "Its largest move is In37's, about 11 Å from the defect, and may be a rearrangement of the stack's own. The atoms within 5 Å of the defect give 4.1 Å√u.", "from the edges of amorphous InGaZnO₄, eV": {"over_valence": 0.47, "under_conduction": 2.15}, "from the edges of amorphous Al₂O₃, eV": {"over_valence": 0.27, "under_conduction": 5.17}, "eV in a cell of twice the area": 0.42}}, {"charges": "+1/0", "eV": {"HSE06": 0.53, "HISS": 0.88, "TASK": -0.4}, "against amorphous InGaZnO₄": {"in the gap": ["HSE06", "HISS"], "under the valence edge": ["TASK"]}, "in_HSE06": {"both_charges_can_be_the_lowest": true, "mass_weighted_distortion_angstrom_root_u": 3.5, "from the edges of amorphous InGaZnO₄, eV": {"over_valence": 0.53, "under_conduction": 2.1}, "from the edges of amorphous Al₂O₃, eV": {"over_valence": 0.33, "under_conduction": 5.11}, "at the fixed atoms of charge +1": {"vertical_level_eV": 2.31, "relaxation_energy_eV": 1.78}, "eV in a cell of twice the area": 0.56}}], "U = E(q+1) + E(q−1) − 2E(q), in eV, by q": {"+1": {"HSE06": 0.06, "HISS": -0.12, "TASK": 0.51}}, "charge_states": [{"charge": "+2", "in_HSE06": {"net_spin_moment_mu_B": 0, "atoms": [{"atom": "O73", "bonds_angstrom": {"O135": 1.482, "Al160": 1.896, "Al166": 1.935}, "bond_angles_degrees": [97.5, 98.6, 141.5], "iao_charge": -0.43, "iao_charge_in_the_clean_stack": -0.95}, {"atom": "Ga5", "bonds_angstrom": {"O257": 1.836, "O121": 1.873, "O96": 1.902, "O89": 1.974}, "bond_angles_degrees": [76.4, 103.7, 108.3, 108.3, 123.5, 125.5], "iao_charge": 1.09, "iao_charge_in_the_clean_stack": 1.09}, {"atom": "O135", "bonds_angstrom": {"O73": 1.482, "Al181": 1.837, "In32": 2.401}, "bond_angles_degrees": [93.3, 105.8, 128.2], "iao_charge": -0.43, "iao_charge_in_the_clean_stack": -0.86}, {"atom": "In22", "bonds_angstrom": {"O231": 2.062, "O203": 2.066, "O131": 2.131, "O64": 2.155, "O77": 2.225}, "iao_charge": 1.25, "iao_charge_in_the_clean_stack": 1.23}, {"atom": "O65", "bonds_angstrom": {"Ga19": 1.807, "Zn46": 1.955, "In35": 2.242}, "bond_angles_degrees": [98.5, 120.6, 139.6], "iao_charge": -0.99, "iao_charge_in_the_clean_stack": -0.95}, {"atom": "In37", "bonds_angstrom": {"O203": 2.064, "O261": 2.108, "O242": 2.12, "O68": 2.215, "O218": 2.421}, "iao_charge": 1.21, "iao_charge_in_the_clean_stack": 1.18}, {"atom": "O100", "bonds_angstrom": {"Ga15": 1.807, "Zn57": 2.024, "Zn45": 2.035}, "bond_angles_degrees": [99.9, 102.6, 139.3], "iao_charge": -1.06}, {"atom": "In39", "bonds_angstrom": {"O102": 2.064, "O70": 2.1, "O218": 2.107, "O261": 2.204, "O117": 2.224}, "iao_charge": 1.24, "iao_charge_in_the_clean_stack": 1.25}], "new_bonds_angstrom": {"In21–O72": 2.36, "In37–O218": 2.42, "In39–O117": 2.22, "O73–O135": 1.48, "O86–Al185": 2.18, "Al187–O249": 2.16}, "broken_bonds_angstrom": {"Ga5–O135": 2.46, "In22–O65": 3.15, "In37–O100": 2.92, "In39–O72": 3.25}, "largest_move_of_a_host_atom_angstrom": {"within 5 Å": 0.71, "beyond": 0.7}, "included_correction_for_periodic_images_eV": 0.32, "near_atoms_angstrom": {"O73": [0.06, 0.25, 0.63], "Al160": [1.64, -0.71, 0.23], "Al166": [-0.93, 1.82, 0.09], "O135": [0.44, 0.69, 1.99], "O255": [-0.64, -1.75, -1.79], "O139": [-1.38, 1.64, -1.55], "O194": [2.58, 0.75, 0.52], "Al181": [1.63, 1.95, 1.37], "O244": [2.11, -1.58, -1.22], "O89": [1.64, -1.85, 1.57], "O208": [0.43, 2.89, 0.51], "O209": [-2.23, 1.76, 1.2], "Al151": [-0.19, 1.35, -2.9], "O118": [-0.92, -2.95, 1.07], "Al191": [-0.9, -3.12, -0.69], "O217": [0.94, -0.02, -3.19], "Ga5": [0.58, -1.45, 3.19], "O257": [-1.2, -1.04, 3.23], "In32": [-1.62, 1.06, 3.16], "O96": [0.76, -3.34, 3.24], "O121": [1.35, -0.89, 4.81], "Zn46": [1.79, 4.75, 2.69], "O65": [0.51, 4.81, 4.16], "In35": [-0.67, 3.42, 5.46], "Ga19": [0.75, -4.46, 4.65], "O231": [1.14, 2.99, 6.37], "O77": [3.82, 4.01, 4.67], "Zn45": [3.79, -3.67, 5.56], "O131": [2.14, -4.6, 5.83], "In22": [2.61, 4.43, 6.48], "Ga15": [5.39, 4.81, 5.19], "O203": [3.91, 3.68, 7.9], "O100": [5.06, -4.97, 6.48], "Zn57": [-4.93, -3.69, 7.67], "O64": [1.63, 5.43, 8.13], "O68": [-4.02, 4.19, 8.79], "O242": [4.7, -3.96, 9.17], "In37": [4.93, 4.93, 9.18], "O261": [3.35, 4.91, 10.58], "O117": [5.04, -5.43, -11.13], "O102": [4.71, 2.92, -12.3], "O218": [-5.14, -5.48, 11.34], "O70": [2.89, -4.68, 12.74], "In39": [4.31, 4.79, 12.56]}}, "change of HSE06's formation energy in a cell of twice the area, eV": 0.02}, {"charge": "+1", "formation_energy_eV": {"HSE06": -0.53, "HISS": -0.88}, "in_HSE06": {"atoms": [{"atom": "O73", "bonds_angstrom": {"Al160": 1.778, "Al166": 1.797}, "bond_angles_degrees": [145.4], "iao_charge": -0.66, "iao_charge_in_the_clean_stack": -0.95}, {"atom": "O135", "bonds_angstrom": {"Al181": 1.77, "Ga5": 2.048, "In32": 2.274}, "bond_angles_degrees": [93.9, 124.8, 141.2], "iao_charge": -0.67, "iao_charge_in_the_clean_stack": -0.86}], "largest_move_of_a_host_atom_angstrom": {"within 5 Å": 0.3, "beyond": 0.06}, "hirshfeld_spins": {"O73": 0.5, "O135": 0.43}, "hyperfine_couplings_MHz": [{"atom": "O73", "isotope": "O-17", "isotropic": -58.4, "principal_values": [-236.7, 30.3, 31.2]}, {"atom": "O135", "isotope": "O-17", "isotropic": -60.5, "principal_values": [-210.8, 13.6, 15.6]}, {"atom": "Al160", "isotope": "Al-27", "isotropic": -17.5, "principal_values": [-19.0, -17.6, -15.8]}, {"atom": "O255", "isotope": "O-17", "isotropic": -4.2, "principal_values": [-10.5]}], "localised_orbitals": [{"eV": 1.68, "spin": "down", "filling": 0.0, "share_on_the_near_atoms": 0.95, "largest_shares": {"O73": 0.47, "O135": 0.4}}], "included_correction_for_periodic_images_eV": 0.09, "near_atoms_angstrom": {"O73": [0.01, 0.04, 0.3], "Al160": [1.61, -0.73, 0.18], "Al166": [-0.91, 1.57, 0.08], "O135": [0.56, 0.63, 2.41], "O255": [-0.65, -1.79, -1.85], "O139": [-1.4, 1.68, -1.56], "O194": [2.57, 0.71, 0.55], "Al181": [1.55, 1.79, 1.51], "O208": [0.36, 2.73, 0.61], "O89": [1.67, -1.89, 1.53], "O244": [2.14, -1.6, -1.26], "O209": [-2.23, 1.64, 1.19], "Al151": [-0.19, 1.33, -2.89], "Al191": [-0.9, -3.1, -0.67], "O118": [-0.96, -2.97, 1.09], "O217": [0.93, -0.05, -3.21], "Ga5": [0.6, -1.29, 3.12], "In32": [-1.56, 1.02, 3.13]}}, "change of HSE06's formation energy in a cell of twice the area, eV": -0.03}, {"charge": "0", "formation_energy_eV": {"HSE06": 0.0, "HISS": 0.0, "r²SCAN": 0.0}, "in_HSE06": {"net_spin_moment_mu_B": 0, "atoms": [{"atom": "O73", "bonds_angstrom": {"Al160": 1.697, "Al166": 1.712}, "bond_angles_degrees": [145.4], "iao_charge": -0.95, "iao_charge_in_the_clean_stack": -0.95}], "largest_move_of_a_host_atom_angstrom": {"within 5 Å": 0.0, "beyond": 0.01}, "included_correction_for_periodic_images_eV": 0.0, "near_atoms_angstrom": {"O73": [0.0, 0.0, 0.0], "Al160": [1.54, -0.7, 0.11], "Al166": [-0.89, 1.46, 0.03], "O194": [2.55, 0.7, 0.58], "O208": [0.33, 2.68, 0.63], "O139": [-1.42, 1.8, -1.6], "O255": [-0.66, -1.89, -1.96], "Al181": [1.52, 1.76, 1.58], "O135": [0.66, 0.74, 2.68], "O89": [1.66, -1.85, 1.5], "O209": [-2.21, 1.59, 1.16], "O244": [2.15, -1.61, -1.29], "Al151": [-0.19, 1.31, -2.86], "Al191": [-0.89, -3.1, -0.69], "O118": [-0.97, -2.98, 1.08], "O217": [0.92, -0.07, -3.24], "Ga5": [0.65, -1.15, 3.1]}}, "change of HSE06's formation energy in a cell of twice the area, eV": 0.0}], "charges_tried_and_not_held": {"r²SCAN": {"+2": "a hole lay in the stack's own filled states, wholly or in part", "+1": "the charge or a change of bonds went elsewhere in the stack"}}, "agreement_of_the_functionals": {"formation_energies_of_one_sign": "2 of 2"}, "run_times": ["r²SCAN relaxation in our DFT code (270 atoms): 71 s on 16 vCPUs (AMD EPYC).", "search of the defect's forms with the learned potential PET-MAD, 2 runs (270 atoms): 159 to 176 s each on 16 vCPUs (AMD EPYC, Intel Xeon).", "r²SCAN single point with a search for lower states in our DFT code (270 atoms): 135 s on 16 vCPUs (AMD EPYC).", "r²SCAN rough single points on the proposed forms in our DFT code, 2 runs (270 atoms): 146 to 186 s each on 16 vCPUs (AMD EPYC 9755, Intel Xeon 6975P-C).", "r²SCAN relaxation in our DFT code, 8 runs (270 atoms): 10 to 54 s each on one H100.", "relaxations with a learned potential, and not DFT, 2 runs (270 atoms): 8 to 15 s each on one shared H100.", "r²SCAN single point with a search for lower states in our DFT code (270 atoms): 14 s on one H100.", "HSE06 relaxation in our DFT code (270 atoms): 19 s on one H200.", "HSE06 single point with a search for lower states in our DFT code (270 atoms): 35 s on one H200.", "HSE06 relaxation in our DFT code, 6 runs (270 to 540 atoms): 17 to 103 s each on one H100.", "HSE06 single point with a search for lower states in our DFT code, 4 runs (270 atoms): 39 to 45 s each on one H100.", "HISS single point with a search for lower states in our DFT code, 4 runs (270 atoms): 51 to 89 s each on one H100.", "TASK single point with a search for lower states in our DFT code, 3 runs (270 atoms): 17 to 21 s each on one H100.", "TASK single point with a search for lower states in our DFT code (270 atoms): 129 s on 16 vCPUs (AMD EPYC).", "HSE06 relaxation in our DFT code (540 atoms): 555 s on 60 vCPUs (Intel Xeon)."]}